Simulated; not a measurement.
{"formula": "C7H5O2I", "space_group": "P2_1", "property": "orbital make-up of the electronic states", "method": {"name": "r²SCAN+rVV10, with Löwdin's projections of the states", "program": "our DFT code", "known_error": "In our tests on 61 crystals, our DFT code and VASP agreed within 0.05 eV on a centre and 1 point on a share nine times in ten, but another choice of orbitals often changes a share by 10 to 60% of itself, and typically moves a centre by 0.1 eV, or by 0.3 for an early metal's d and 0.7 for a metal's p."}, "notes": ["Our DFT code projects the states on free atoms' orbitals, made orthogonal by Löwdin's method, and our own script averages over energy, so counts and shares are approximate.", "A shell's centre is the mean energy of the middle 80% of its filled states, over all its element's atoms, and its marks are the means around their 10% and 90% points. Its count includes its share of the bonds, so a formally empty shell has one too.", "Energies are from the valence-band top, and states are counted down to −12 eV. A shell may have gaps between its marks, so its centre is a mean and needn't be a level. Weight in a distant band can pull a mark far out, and the centre too.", "The shares of the highest filled and the lowest empty state are means over any states that are degenerate with them. Those within 0.3 eV can differ, since a flatter band nearby can outweigh that state.", "The rest of the states lies in shells that aren't named, such as most elements' outer s, or in no orbital, as between the atoms.", "These states are calculated without spin–orbit coupling, which would split I 5p.", "The remaining notes are on the crystal's structure and ground state.", "In a crystal of molecules, the gap in r²SCAN+rVV10 was typically 35 to 45% narrower than by G₀W₀ in our tests."], "caution": "Some of these results are doubtful; see the notes after them.", "values": {"filled_shells": {"C 2p": {"electrons_per_atom": 2.7, "centre_eV": -5.47, "lower_mark_eV": -10.1, "upper_mark_eV": -1.4}, "H 1s": {"electrons_per_atom": 0.6, "centre_eV": -6.17, "lower_mark_eV": -10.5, "upper_mark_eV": -3.6}, "O 2p": {"electrons_per_atom": 4.6, "centre_eV": -4.14, "lower_mark_eV": -8.7, "upper_mark_eV": -0.8}, "I 5p": {"electrons_per_atom": 4.9, "centre_eV": -2.15, "lower_mark_eV": -4.7, "upper_mark_eV": -0.8}}, "shares_within_0.3_eV_of_the_valence_band_top_percent": {"C 2p": 51, "O 2p": 29, "I 5p": 19, "the rest": 1}, "shares_within_0.3_eV_of_the_conduction_band_bottom_percent": {"C 2p": 83, "O 2p": 9, "I 5p": 3, "the rest": 5}, "shares_of_the_highest_filled_state_percent": {"C 2p": 46, "O 2p": 27, "I 5p": 25, "the rest": 1}, "shares_of_the_lowest_empty_state_percent": {"C 2p": 86, "O 2p": 8, "I 5p": 3, "the rest": 3}}, "structure": {"cell": {"a": 4.033, "b": 5.848, "c": 14.682, "beta": 91.42}, "sites": [["C", "2a", 0.0291, 0.0054, 0.1693], ["C", "2a", 0.0427, 1, 0.2636], ["C", "2a", 0.076, 0.3404, 0.6745], ["C", "2a", 0.1289, 0.3423, 0.8939], ["C", "2a", 0.2466, 0.1416, 0.6933], ["C", "2a", 0.3002, 0.1433, 0.8641], ["C", "2a", 0.3481, 0.0553, 0.7787], ["H", "2a", 0.0255, 0.3819, 0.6034], ["H", "2a", 0.1339, 0.1969, 0.0645], ["H", "2a", 0.1717, 0.1448, 0.2944], ["H", "2a", 0.4062, 0.0439, 0.9202], ["H", "2a", 0.4873, 0.897, 0.7788], ["O", "2a", 0.106, 0.3875, 0.977], ["O", "2a", 0.1789, 0.1807, 0.1316], ["I", "2a", 0.3869, 0.9417, 0.5804]], "relaxed_in": "r²SCAN+rVV10", "starting_structure": "a measured one from the Crystallography Open Database"}, "ground_state": {"method": "r²SCAN+rVV10", "program": "our DFT code", "energy_above_hull_meV_per_atom": 301, "magnetic_order": "none"}, "notes_on_the_results": {"notes": ["What a shell has below the lowest energy that is counted, as in the 2s bands of N, O and F, is left out, so its count can be short. That limit may run through a band here, so the marks and centres of C 2p and H 1s may depend on it."]}, "run_times": {"this_property": ["Our DFT code, r²SCAN+rVV10 single point with density of states (30 atoms, 90 k-points, 560-point k-mesh for the density of states): 79 s on 16 vCPUs (AMD EPYC)."]}}